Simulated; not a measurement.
{"formula": "KMgAlSb2", "space_group": "C2/m", "property": "relaxed structure and formation energy", "method": {"name": "r²SCAN+rVV10", "program": "dft"}, "notes": ["A learned potential took the relaxation's first steps, and DFT finished it. No distortion of lower symmetry was looked for, except any that an order of spins or orbitals brings, so the crystal may be unstable against one.", "The values with spin–orbit coupling rest on a further run, with no atom moved. All the others leave it out.", "The hull is built from a list of measured and predicted phases of these elements, in the same method. Most of those were relaxed by a learned potential and then loosely by DFT, which in a few left the potential's cell as it was.", "A label such as Sb1 counts that element's sites, in the structure's order.", "The formation energy is relative to bcc K, hcp Mg, fcc Al and rhombohedral Sb.", "Our list of phases has no other structure of this formula, so none was compared.", "Without spin–orbit coupling, a narrow gap in r²SCAN+rVV10 of a compound of Sb, Te, Hg or Tl can be too wide as well as too narrow.", "With spin–orbit coupling a gap in r²SCAN+rVV10 is usually too narrow, so it needn't be nearer the real one than the gap without."], "structure": {"cell": {"a": 14.619, "b": 4.457, "c": 11.337, "beta": 122.9}, "sites": [["K", "4i", 0.177, 0, 0.1344], ["Mg", "4i", 0.3553, 0, 0.5819], ["Al", "4i", 0.0374, 0, 0.6894], ["Sb", "4i", 0.1582, 0, 0.576], ["Sb", "4i", 0.4439, 0, 0.1606]], "relaxed_in": "r²SCAN+rVV10", "before_relaxation": {"source": "a calculated one from the Alexandria database", "space_group": "C2/m", "cell": {"a": 14.826, "b": 4.496, "c": 11.522, "beta": 122.46}, "sites": [["K", "4i", 0.1796, 0, 0.1356], ["Mg", "4i", 0.3543, 0, 0.5818], ["Al", "4i", 0.0349, 0, 0.6872], ["Sb", "4i", 0.157, 0, 0.5751], ["Sb", "4i", 0.4471, 0, 0.1631]]}}, "values": {"formation_energy_eV_per_atom": -0.487, "energy_above_hull_meV_per_atom": 54, "cohesive_energy_eV_per_atom": 2.9, "band_gap_eV": 1.14, "gap_is_direct": false, "least_direct_gap_eV": 1.18, "density_g_per_cm3": 3.58, "volume_Å3_per_atom": 31.01, "magnetic_order": "none", "formation_energy_with_spin_orbit_eV_per_atom": -0.486, "band_gap_with_spin_orbit_eV": 0.97, "least_direct_gap_with_spin_orbit_eV": 1.05, "dimensions_of_bonding": 3, "is_polar": false, "nearest_neighbours_Å": {"Al–Sb": 2.69, "Mg–Sb": 2.8, "K–Sb": 3.59}, "neighbours": {"K": "7 Sb (5 at 3.59 to 3.75 and 2 at 4.21 Å), 3 Mg (2 at 4.15 and 1 at 4.26 Å), 3 Al (2 at 4.16 and 1 at 4.29 Å) and 3 K (1 at 4.35 and 2 at 4.46 Å)", "Mg": "4 Sb (3 at 2.80 and 1 at 2.85 Å), 2 Al at 3.16 Å, 2 Mg at 3.42 Å and 3 K (2 at 4.15 and 1 at 4.26 Å)", "Al": "4 Sb (1 at 2.69, 2 at 2.73 and 1 at 2.81 Å) and 2 Mg at 3.16 Å", "Sb1": "2 Al at 2.69 and 2.81 Å, 3 Mg (2 at 2.80 and 1 at 2.85 Å) and 2 K at 3.60 Å", "Sb2": "2 Al at 2.73 Å, 1 Mg at 2.80 Å and 5 K (2 at 3.59, 1 at 3.75 and 2 at 4.21 Å)"}, "shortest_distances_of_other_pairs_Å": {"Al–Al": 3.81, "Sb–Sb": 3.96}, "lowest_mixture_of_other_formulas": [{"formula": "KMgSb", "space_group": "P4/nmm", "share_of_atoms": 0.6, "formation_energy_eV_per_atom": -0.742, "structure_is_from": "the Materials Project"}, {"formula": "AlSb", "space_group": "F-43m", "share_of_atoms": 0.4, "formation_energy_eV_per_atom": -0.238, "structure_is_from": "the Materials Project"}], "energy_above_that_mixture_meV_per_atom": 54}, "notes_on_the_results": {"notes": ["No moments survive from a start with parallel spins.", "The band gap is indirect, from a point near k = (0.56, 0, −0.22) to the zone-boundary point k = (1, 0, 0). The least direct gap lies at the zone-boundary point k = (1, 0, 0). Here k is in the reciprocal axes of the conventional cell."], "on_the_method": {"known_error": "On compounds with a large volume per atom in our tests, it missed measured formation enthalpies by 0.06 eV per atom and volumes by 1.7% on average. Its competing phases and elements may have used any of our builds. Put on one zero, their energies agreed within 0.13 meV per atom in nine of ten, but about one magnetic run in fifty ended in another state."}}, "run_times": {"relaxation_and_ground_state": ["The learned potential PET-MAD, first guess at the structure, which DFT may not use (10 atoms): 12 s on 4 vCPUs (AMD EPYC).", "r²SCAN+rVV10 single point, 3 runs (10 atoms): from 7 s (20 k-points) to 20 s (30 k-points, spin-polarised) on 4 vCPUs (Intel Xeon), summing to 43 s.", "r²SCAN+rVV10 relaxation (10 atoms, 30 k-points, 6 steps): 11 s on 16 vCPUs (Intel Xeon).", "r²SCAN+rVV10 single point with band energies (10 atoms, 30 k-points, bands at 84 k-points): 11 s on 16 vCPUs (Intel Xeon).", "r²SCAN+rVV10 single point with band energies (10 atoms, 30 k-points, bands at 23 k-points): 14 s on 4 vCPUs (Intel Xeon).", "r²SCAN+rVV10+SOC single point with band energies, 2 runs (10 atoms, 20 k-points): 5 s (bands at 9 k-points) and 10 s (with a search for the band edges over many further k-points) on 16 vCPUs.", "Together these used 14 vCPU-minutes."]}}